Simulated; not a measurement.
{"title": "The residual resistivity of RuAl (CsCl type) with O between the sites, 2.8 for each 100 of all its sites", "composition, at.%": {"Ru": 48.6, "Al": 48.6, "O": 2.8}, "the perfect crystal": "RuAl (CsCl type), Pm-3m (221)", "series": ["The residual resistivity of RuAl (CsCl type) with O between the sites", "The residual resistivity of RuAl (CsCl type) with defects, about 3 for each 100 of all the crystal's sites", "The residual resistivity of conductors with O between the sites, about 3 for each 100 of all the crystal's sites"], "method": "The Kubo–Greenwood formula, summed by our own script on the levels and velocities of plane-wave PAW DFT in VASP 6.6.1, in r²SCAN, PBEsol and LDA, all on structures that PBEsol relaxed at 520 eV on 2×2×2 k-points. Each method has one self-consistent run on each cell, on 8 other inequivalent k-points, at 400 eV, with a Gaussian smearing of 0.1 eV and the PBE PAW datasets O, Al and Ru. The runs have no spin, and no moments were tried. A periodic cell conducts perfectly by itself, so each one's conductivity, as a mean over directions, was summed with an added scattering rate η of 0.1 to 0.5 eV (a Lorentzian's half width), and fitted to 1/(ρ + aη) + cη. The result is the cells' mean ρ, and the extrapolation is our own. The atoms are at rest, so it leaves out phonons, as well as grain boundaries, surfaces, spin–orbit coupling and localisation beyond the cell.", "structures found by": "Three supercells of different shapes each had 106 Ru and 106 Al sites. In each, 6 O atoms were put at random, but at least 2.45 Å apart, on images of one place. That place is the lowest that the learned potential PET-MAD found for a lone one, by relaxing it from 4 holes and points between neighbours. Each cell was shaken and relaxed on PET-MAD, and PBEsol then relaxed its atoms and its cell. The disorder is frozen in, and wasn't annealed. We didn't calculate whether the crystal would hold so much, or would hold it in this form, so a real film may instead have other defects, clusters or a second phase.", "our tests": "We compared about 680 of our results with about 3 defects for each 100 sites, in PBEsol, with the dilute limit by another method and program, which they needn't match exactly. In hosts with ample carriers, about 530 defects with no spin gave a median of 0.99 times that limit, with four fifths between 0.78 and 1.22 times, and all between 0.3 and 2.5. Another 70 weak scatterers, whose limit is under 5 µΩ·cm, gave 0.8 to 2.3 times, and 34 that were run with spin 0.2 to 1.9. In semimetals and other hosts with few carriers, 46 gave 0.1 to 3.3 times. That leaves out the cases that we call unresolved and ten whose guests lay in another place, and no larger amount was compared. The functionals share these errors, so their spread is no bound on them.", "lab check": "This method narrowly passed its lab check on crystals. r²SCAN (or PBEsol, for three with moments) was off by a factor of 1.32 on average, where our limit for passing is 1.35, against the measured residual resistivities of 21 crystals with 2 to 26% of vacancies or solutes. It gave 0.6 to 1.3 times the measured value, but 3.5 times for one nitride whose perfect crystal is unstable. It put in the right order all ten pairs that differ only in amount, and whose measured values differ by over 20%. None had interstitials or exchanged atoms, and none was of NiAl, TiN, Ru, Mo, Rh or Ir.", "results": {"r²SCAN": {"the residual resistivity, in µΩ·cm": 13.7, "the same from each cell alone, µΩ·cm": [14.0, 12.9, 14.1], "the same from η of 0.2 to 0.6 eV, µΩ·cm": 15.1, "the same for the perfect crystal, which should give zero, µΩ·cm": 0.2, "states at the Fermi level, per eV and atom": 0.72, "the perfect crystal's states there": 0.78}, "PBEsol": {"the residual resistivity, in µΩ·cm": 13.8, "the same from each cell alone, µΩ·cm": [13.9, 13.1, 14.5], "the same from η of 0.2 to 0.6 eV, µΩ·cm": 15.4, "the same for the perfect crystal, which should give zero, µΩ·cm": 0.2, "states at the Fermi level, per eV and atom": 0.75, "the perfect crystal's states there": 0.81}, "LDA": {"the residual resistivity, in µΩ·cm": 13.9, "the same from each cell alone, µΩ·cm": [14.0, 13.1, 14.5], "the same from η of 0.2 to 0.6 eV, µΩ·cm": 15.4, "the same for the perfect crystal, which should give zero, µΩ·cm": 0.2, "states at the Fermi level, per eV and atom": 0.75, "the perfect crystal's states there": 0.81}}, "the methods' range, as % of their mean": 1, "the resistivity over the number of defects for each 100 of all the sites, µΩ·cm": {"r²SCAN": 4.8, "PBEsol": 4.9, "LDA": 4.9}, "the relaxed cells, in PBEsol": {"density, g/cm³": 7.98, "the perfect crystal's density, g/cm³": 8.06, "swelling over the perfect crystal with as many sites, % by volume (unsure by 0.5 points or more)": 1.8, "a guest's mean number of host atoms within 1.25 times its distance from the second nearest": {"Al": 2.0, "Ru": 4.0}, "the largest principal strain of any cell against the perfect crystal, at equal volumes, % (unsure by up to 2 points)": 0.5, "rms move of the atoms from their sites, Å": 0.09, "shortest and typical distance from an atom of the first element to the nearest of the second, Å": {"O–O": [2.73, 5.46], "O–Al": [1.79, 1.82], "O–Ru": [2.12, 2.14], "Al–Al": [2.5, 2.95], "Al–Ru": [2.43, 2.56], "Ru–Ru": [2.7, 2.95]}}, "the first cell": {"vectors, Å": [[0.001, -12.017, 5.967], [2.996, -6.009, -11.933], [14.969, 3.002, 2.982]], "atoms, Å": [["O", 14.96, -1.53, 4.47], ["O", 4.51, -8.96, -1.49], ["O", 9.0, -16.53, -4.48], ["O", 4.46, -6.03, -10.48], ["O", 13.47, 0.0, -1.51], ["O", 4.46, -15.05, -1.42], ["Al", 4.52, -10.52, -7.43], ["Al", 4.44, -16.23, -4.51], ["Al", 4.48, -13.45, -4.5], ["Al", 4.48, -13.25, -1.48], ["Al", 4.49, -10.55, -4.5], ["Al", 4.49, -10.76, -1.49], ["Al", 4.5, -10.54, 1.52], ["Al", 4.48, -10.49, 4.45], ["Al", 4.5, -7.6, -7.42], ["Al", 4.5, -7.49, -4.49], ["Al", 4.54, -7.17, -1.52], ["Al", 4.52, -7.48, 1.51], ["Al", 4.52, -7.51, 4.47], ["Al", 4.48, -4.84, -7.43], ["Al", 4.49, -4.55, -4.47], ["Al", 4.52, -4.47, -1.52], ["Al", 4.55, -4.5, 1.49], ["Al", 7.53, -10.52, -7.43], ["Al", 4.49, -13.47, 1.52], ["Al", 4.51, -1.52, -1.53], ["Al", 4.5, -1.57, 1.47], ["Al", 7.2, -16.48, -4.49], ["Al", 7.48, -13.5, -4.48], ["Al", 7.5, -13.47, -1.48], ["Al", 7.53, -10.53, -4.48], ["Al", 7.51, -10.55, -1.49], ["Al", 7.51, -10.52, 1.52], ["Al", 7.54, -10.52, 4.46], ["Al", 7.51, -7.54, -7.43], ["Al", 7.53, -7.51, -4.48], ["Al", 7.51, -7.47, -1.5], ["Al", 7.5, -7.5, 1.5], ["Al", 7.5, -7.5, 4.46], ["Al", 10.52, -13.51, -4.47], ["Al", 7.48, -4.54, -7.44], ["Al", 7.53, -4.51, -4.49], ["Al", 7.5, -4.49, -1.51], ["Al", 7.5, -4.49, 1.5], ["Al", 10.49, -10.52, -7.45], ["Al", 7.52, -13.51, 1.51], ["Al", 7.51, -1.51, -1.51], ["Al", 7.53, -1.51, 1.48], ["Al", 10.5, -7.52, -7.45], ["Al", 7.82, 1.5, 1.48], ["Al", 10.5, -13.51, -1.47], ["Al", 10.48, -10.52, -4.46], ["Al", 10.48, -10.51, -1.48], ["Al", 10.48, -10.49, 1.48], ["Al", 10.48, -10.47, 4.46], ["Al", 10.48, -7.52, -4.47], ["Al", 10.47, -7.52, -1.49], ["Al", 10.46, -7.5, 1.47], ["Al", 10.48, -7.49, 4.46], ["Al", 13.46, -13.5, -4.46], ["Al", 10.51, -4.5, -7.45], ["Al", 10.47, -4.52, -4.5], ["Al", 10.47, -4.52, -1.5], ["Al", 10.46, -4.54, 1.49], ["Al", 10.46, -4.52, 4.48], ["Al", 10.47, -1.52, -4.49], ["Al", 10.48, -1.56, -1.51], ["Al", 10.46, -1.53, 1.49], ["Al", 13.44, -7.53, -7.45], ["Al", 10.5, 1.53, 1.49], ["Al", 13.48, -13.51, -1.47], ["Al", 13.45, -10.53, -4.46], ["Al", 13.46, -10.52, -1.47], ["Al", 13.47, -10.47, 1.48], ["Al", 13.47, -10.19, 4.48], ["Al", 13.45, -7.52, -4.47], ["Al", 13.46, -7.51, -1.49], ["Al", 13.48, -7.49, 1.49], ["Al", 13.48, -7.46, 4.47], ["Al", 13.46, -7.48, 7.46], ["Al", 13.47, -4.5, -7.46], ["Al", 13.46, -4.51, -4.48], ["Al", 13.47, -4.55, -1.48], ["Al", 13.46, -4.54, 1.48], ["Al", 13.43, -4.52, 4.47], ["Al", 16.43, -10.51, -4.47], ["Al", 13.48, -1.54, -4.49], ["Al", 13.46, -1.83, -1.49], ["Al", 13.41, -1.56, 1.48], ["Al", 13.14, -1.52, 4.47], ["Al", 13.43, 1.54, 1.48], ["Al", 16.39, -4.55, -7.48], ["Al", 16.43, -13.49, -1.49], ["Al", 16.44, -10.5, -1.5], ["Al", 16.44, -10.45, 1.5], ["Al", 1.48, -13.46, 1.52], ["Al", 16.41, -7.52, -4.45], ["Al", 16.45, -7.52, -1.51], ["Al", 1.49, -10.52, -1.49], ["Al", 1.48, -10.5, 1.52], ["Al", 1.49, -10.44, 4.46], ["Al", 16.44, -4.54, -4.47], ["Al", 16.44, -4.52, -1.49], ["Al", 1.51, -7.49, -1.49], ["Al", 1.53, -7.5, 1.51], ["Al", 4.49, -13.51, -7.46], ["Al", 16.44, -1.56, -4.48], ["Al", 1.48, -4.56, -4.47], ["Al", 1.54, -4.52, -1.51], ["Al", 1.81, -4.54, 1.51], ["Al", 1.51, -1.53, -1.53], ["Al", 4.54, -7.84, -10.44], ["Ru", 17.95, -9.04, -5.94], ["Ru", 14.93, -9.03, 8.91], ["Ru", 2.95, -14.99, -5.98], ["Ru", 2.93, -15.01, -2.98], ["Ru", 2.98, -12.01, -6.0], ["Ru", 2.96, -12.01, -3.01], ["Ru", 2.97, -12.0, 0.04], ["Ru", 2.99, -12.0, 3.01], ["Ru", 2.96, -9.02, -8.91], ["Ru", 2.98, -9.03, -5.96], ["Ru", 2.97, -9.01, -3.02], ["Ru", 2.98, -9.01, 0.04], ["Ru", 3.01, -9.0, 2.96], ["Ru", 2.94, -6.06, -8.95], ["Ru", 2.96, -6.04, -5.96], ["Ru", 2.98, -6.01, -3.01], ["Ru", 3.02, -6.02, 0.0], ["Ru", 3.04, -6.02, 3.02], ["Ru", 2.92, -3.0, -5.93], ["Ru", 2.98, -3.01, -3.04], ["Ru", 3.03, -3.02, -0.05], ["Ru", 3.01, -0.02, -0.06], ["Ru", 5.99, -14.97, -5.99], ["Ru", 6.0, -15.0, -2.97], ["Ru", 6.01, -12.01, -5.97], ["Ru", 6.02, -12.01, -3.01], ["Ru", 6.02, -12.01, 0.04], ["Ru", 6.02, -12.01, 3.01], ["Ru", 6.04, -9.03, -8.9], ["Ru", 6.02, -9.03, -5.92], ["Ru", 6.04, -9.01, -3.02], ["Ru", 6.04, -9.01, 0.04], ["Ru", 6.01, -9.01, 2.99], ["Ru", 6.01, -8.98, 5.93], ["Ru", 6.03, -6.05, -8.93], ["Ru", 6.02, -6.04, -5.95], ["Ru", 6.04, -5.99, -3.03], ["Ru", 6.03, -5.98, 0.01], ["Ru", 6.01, -5.99, 2.99], ["Ru", 6.01, -3.0, -5.93], ["Ru", 6.0, -3.01, -3.03], ["Ru", 6.02, -2.98, -0.02], ["Ru", 6.01, -2.99, 3.0], ["Ru", 5.99, -0.03, -0.04], ["Ru", 8.98, -14.99, -2.95], ["Ru", 9.01, -12.04, -5.96], ["Ru", 9.0, -12.04, -2.98], ["Ru", 9.0, -12.01, 0.01], ["Ru", 9.03, -12.02, 2.98], ["Ru", 9.01, -9.03, -5.96], ["Ru", 8.97, -9.02, -2.98], ["Ru", 8.96, -9.01, 0.0], ["Ru", 8.99, -9.0, 2.98], ["Ru", 9.0, -8.98, 5.94], ["Ru", 8.98, -6.05, -8.92], ["Ru", 9.01, -6.02, -5.99], ["Ru", 9.0, -6.01, -2.99], ["Ru", 8.98, -6.0, -0.01], ["Ru", 8.98, -6.01, 2.98], ["Ru", 8.97, -3.0, -5.99], ["Ru", 8.99, -3.01, -3.0], ["Ru", 8.99, -3.02, -0.01], ["Ru", 8.99, -3.02, 2.99], ["Ru", 9.03, -0.02, -0.03], ["Ru", 12.0, -15.0, -2.96], ["Ru", 11.98, -12.01, -5.97], ["Ru", 11.98, -12.01, -2.96], ["Ru", 11.98, -12.01, 0.03], ["Ru", 11.95, -12.02, 2.95], ["Ru", 11.97, -9.03, -5.95], ["Ru", 11.96, -9.02, -2.98], ["Ru", 11.97, -9.0, 0.0], ["Ru", 11.96, -8.98, 2.95], ["Ru", 11.95, -8.97, 5.97], ["Ru", 11.99, -6.03, -8.93], ["Ru", 11.98, -6.01, -5.96], ["Ru", 11.96, -6.02, -2.99], ["Ru", 11.97, -6.02, -0.01], ["Ru", 11.97, -6.01, 2.97], ["Ru", 11.95, -6.0, 5.97], ["Ru", 11.98, -3.01, -5.96], ["Ru", 11.95, -3.04, -3.01], ["Ru", 11.94, -3.05, 0.01], ["Ru", 11.94, -3.05, 2.96], ["Ru", 11.94, -0.01, 0.0], ["Ru", 11.94, 0.0, 2.93], ["Ru", 14.98, -15.0, -2.98], ["Ru", 14.95, -12.0, -2.98], ["Ru", 14.98, -12.01, 0.04], ["Ru", 15.01, -12.02, 2.97], ["Ru", 14.93, -9.04, -5.94], ["Ru", 14.94, -9.02, -2.98], ["Ru", 14.96, -9.0, -0.01], ["Ru", 14.97, -8.97, 2.97], ["Ru", 14.97, -8.97, 6.02], ["Ru", 14.93, -6.01, -5.95], ["Ru", 14.94, -6.02, -2.98], ["Ru", 14.99, -6.02, 0.0], ["Ru", 14.99, -5.98, 2.99], ["Ru", 14.95, -5.96, 5.97], ["Ru", 14.98, -3.02, -5.97], ["Ru", 14.97, -3.05, -2.99], ["Ru", 14.98, -3.03, 0.04], ["Ru", 14.96, -3.04, 2.96], ["Ru", 14.97, -0.01, 0.05], ["Ru", 14.95, 0.0, 2.9]]}, "run_times": ["relaxations with the learned potential PET-MAD, and not DFT, 5 runs (55 to 218 atoms): 30 to 40 s each on 4 vCPUs (AMD EPYC).", "PBEsol relaxation, in VASP, 4 runs (212 to 218 atoms): 862 to 2,850 s each on 32 vCPUs (AMD EPYC).", "r²SCAN single point with optical matrix elements, in VASP, 6 runs (212 to 218 atoms): 1,491 to 4,758 s each on 32 vCPUs (AMD EPYC).", "PBEsol single point with optical matrix elements, in VASP, 6 runs (212 to 218 atoms): 1,278 to 2,677 s each on 32 vCPUs (AMD EPYC).", "LDA single point with optical matrix elements, in VASP, 6 runs (212 to 218 atoms): 1,109 to 2,182 s each on 32 vCPUs (AMD EPYC, Intel Xeon)."]}